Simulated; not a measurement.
{"formula": "Pt2BiTe", "space_group": "P-3m1", "property": "plasma frequency and Fermi velocity", "method": {"name": "r²SCAN+rVV10", "program": "The DFT code and BoltzTraP2 26.3.1", "known_error": "In our tests on 28 metals, its plasma frequencies missed the measured ones by 13% in the median and were mostly too high, most of all in the magnets Fe and FeSn, at 1.7 and 2.6 times the measured."}, "notes": ["BoltzTraP2 interpolated the bands from 328 irreducible k-points. The sums over the Fermi surface are at 300 K, without spin–orbit coupling. The plasma frequency is Drude's, unscreened. All electrons are taken to have one mean free path λ, which isn't calculated. Correlations that make electrons heavier are left out."], "values": {"plasma_frequency_eV": 4.13, "rms_fermi_velocity_1e5_m_per_s": 5.79, "resistivity_times_mean_free_path_1e-16_ohm_m2": 17.3, "lowest_plasma_frequency_eV": 2.92, "highest_plasma_frequency_eV": 4.61, "resistivity_times_mean_free_path_along_best_axis_1e-16_ohm_m2": 14.2, "resistivity_times_mean_free_path_along_worst_axis_1e-16_ohm_m2": 30.5}, "structure": {"cell": {"a": 4.095, "c": 12.934}, "sites": [["Pt", "2d", "1/3", "2/3", 0.0523], ["Pt", "2d", "1/3", "2/3", 0.2826], ["Bi", "2c", 0, 0, 0.1574], ["Te", "2d", "1/3", "2/3", 0.6214]], "relaxed_in": "r²SCAN+rVV10", "starting_structure": "a calculated one from the Alexandria database"}, "ground_state": {"method": "r²SCAN+rVV10", "program": "dft", "energy_above_hull_meV_per_atom": 91, "magnetic_order": "none"}, "notes_on_the_results": {"notes": ["The plasma frequency is 4.61 eV in the ab plane and 2.92 along c, with a root mean square of 4.13. On their own k-mesh, these sums have 0.46 states per eV and atom at the Fermi level.", "The resistivity times λ is 14.2 × 10⁻¹⁶ Ω m² in the ab plane and 30.5 along c, with a harmonic mean of 17.3."]}, "run_times": {"this_property": ["r²SCAN+rVV10 single point with band energies, 5 runs (8 atoms, 300 k-points): from 5 s (bands at 58 k-points) to 23 s (bands at 320 k-points) on 16 vCPUs, summing to 75 s.", "BoltzTraP2, band interpolation and Boltzmann transport, 3 runs (8 atoms, 8 bands): from 6 s (328 irreducible k-points) to 8 s (58 irreducible k-points) on 4 vCPUs (AMD EPYC), summing to 21 s.", "Together these used 21 vCPU-minutes."]}}